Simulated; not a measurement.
{"what": "the In 3d, O 1s and Al 2p XPS lines at a defect", "defect": "In in place of Al", "place": "0.9 Å into the amorphous Al₂O₃ from interface 1, amorphous InGaZn₄O₇ under amorphous Al₂O₃", "stack": "amorphous Al₂O₃ on amorphous InGaZn₄O₇", "series": ["XPS lines: In on the Al site of amorphous Al₂O₃ in a stack of amorphous Al₂O₃ on amorphous InGaZn₄O₇, by its depth at interface 1, amorphous InGaZn₄O₇ under amorphous Al₂O₃"], "model": "The clean cell has 273 atoms and is 11.0 × 11.0 Å in the plane. It repeats 14 Å of amorphous InGaZn₄O₇ and 11 Å of amorphous Al₂O₃, with no vacuum. The periodic stack has 14 Å of amorphous InGaZn₄O₇ and 11 Å of amorphous Al₂O₃, with two abrupt interfaces and no hydrogen. Both glasses were melted and quenched together, with walls to keep their cations from mixing, on the learned potential NEP89, and then annealed on the learned potential PET-MAD, while a restraint kept the layers from polarising along the normal. This one was chosen from 10 that r²SCAN relaxed, by their energies, gaps, built-in fields and odd coordinations. r²SCAN aged it by keeping whichever of 490 local disturbances lowered it, and relaxed its atoms and its period at a fixed area. The disorder of so small a cell leaves a built-in field of about 0.6 V/nm in the amorphous Al₂O₃, in r²SCAN. It is one model of many possible local structures.", "method": "XPS binding energies by ΔSCF in VASP 6.6.1, with plane waves to 420 eV and PAW potentials, in the screened hybrid HSE06, the meta-GGA r²SCAN and the GGA PBEsol, each self-consistent. A binding energy is the total energy with one core electron taken from one atom, less the ground state's, with the atoms held. The valence electrons relax about the hole. The hole is spherical and has no spin, and the other core electrons are frozen, so there are no multiplets, spin–orbit splittings, satellites or widths. The structures were relaxed beforehand in our DFT code's HSE06. The runs have the one k-point (¼, ¼, ¼). The electron leaves the cell, and the hole's periodic images are removed by this study's own solution of Komsa and Pasquarello's model, with the layers' calculated optical permittivities. That leaves a lone hole at its nearest interface, with the thick layer on each side going on for ever, and with any layer of under 8.5 Å between them as it is. No layer has free carriers. The defect has the lowest form that a search found near its site, from starts that were built by rule or proposed by learned potentials. It's named as it was built, and its bonds show what it became. Only a few of the added and near atoms have a hole. Most near ones were picked for a bond to an added atom or for the largest change of their potential in our DFT code, so they aren't typical. Each charge has the spin that a search for lower electronic states found in our DFT code, and keeps it with the hole. Of the charges that stayed at the defect, those given are up to three that HSE06 has lowest as the Fermi level crosses the upper half of the gap of amorphous InGaZn₄O₇, with the one at its top, and the neutral one of a bare O vacancy. None under −4 was tried, and those over +4 only for some impurities and added protons. The defect's own images are removed by that model too, with static permittivities, and its cell is lined up with the clean stack at the far atoms. The PAW files are Al_GW, Ga_d, In_d, O and Zn. VASP's warning from BRMIX comes once, as a charged cell's run starts from neutral atoms' densities, and is harmless there. Where mixing didn't settle, a run went on by direct minimisation, and any error from FEXCP is that first try's.", "known_errors": "Against measurements, this study's HSE06 values (r²SCAN's at metals) were off on average by 0.32 eV (28.4%) in 55 shifts of atoms at interfaces or defects (with the right sign in 50 of the 51 of 0.3 eV or more), 0.33 eV (12.1%) in 16 shifts between layers (with the right sign in 16 of the 16 of 0.3 eV or more) and 0.42 eV (42% of a typical shift of 1 eV) in 38 lines counted from another element's or from a metal's Fermi level. Our marks are 25% with nine right signs in ten for each of the first two groups, and 0.5 eV for the third. By those, the first misses. Without GeO₂'s values, whose miss led us to change Ge's PAW file, the first group was 0.29 eV (26.6%) off, and the first misses. 49 more measured values have no calculated one. A measured peak's assignment to a bonding is itself often inferred, and some were measured on another shell, as Ga's and Ge's 3d. Of the shifts in the first two groups, In's 2 were 0.20 eV (41%) off, too small; O's 12 were 0.50 eV (32.1%) off. As a test of the frozen core, HSE06's shifts between gas molecules were set against all-electron ΔSCF in PySCF: In 3d was, in one shift, within 0.01 eV (1%); O 1s was, on average over 15 shifts, 0.02 eV (1%) off; Al 2p was, on average over 2 shifts, 0.15 eV (12%) off. In r²SCAN, a cell of twice the area moved six shifts in three clean stacks by up to 0.04 eV (4% of a shift of 1 eV), and a 4 × 4 mesh of k-points by up to 0.01. A shift between two layers includes this model's interface dipole. Its error can only be judged from the band offsets, which have the functional's own error too. Over this study's defects the size checks average 0.02, 0.03 and 0.07 eV at charges 0, ±1 and ±2 (about 9, 3 and 6% of the initial-state changes), though far-reaching forms have none. At ±3 and ±4, where few have one, the correction for the defect's images averages 0.4 eV (25%). No higher charge has one, so those are the least sure. ", "notes": ["The Fermi levels given are this cell's. With the changes of HSE06's energies in a cell of twice the area, another charge is the lowest over 13% of the gap. In that cell charge +1 relaxed to other bonds, which is part of the change."], "conventions": "A shift is positive where the binding energy is higher, and counts from a layer's mean line in the clean stack: In 3d and O 1s from that of the amorphous InGaZn₄O₇ and O 1s and Al 2p from that of the amorphous Al₂O₃. A mean line is that of the layer's regular inner atoms, with their mean initial state and the mean screening of up to three of them. A shift's initial-state part is that of the core's Kohn–Sham level in the ground state, and its final-state part is the rest, which comes from how the hole is screened. Where both layers have an element, each atom's shift counts from the layer in which it lies. No shift between the two layers is given, since this model's interface dipole is probably far from a real stack's. Each binding energy is calculated as a difference from the same line in a gas, and put on an absolute scale by the measured O 1s at 539.9 eV in H₂O (as given in Huang, J. Chem. Theory Comput., 20, 7990, 2024) and Al 2p at 79.33 eV in Al(C₅H₇O₂)₃ (as given in Schaaf, Lawrence Berkeley Laboratory preprint LBL-4176, 1975, on an old scale that is probably about 0.2 eV low). A shift uses no measured value. The valence edge of amorphous InGaZn₄O₇ is its bulk's, at the layer's middle in the clean stack, in each functional's own bands, and a crystal's includes spin–orbit coupling. Its distance from this cell's last filled level is our DFT code's, with r²SCAN's for PBEsol. A measurement from the Fermi level is higher by that level's height over the edge. An IAO charge is an atom's charge in our DFT code's intrinsic atomic orbitals, in HSE06, without the hole. Atoms keep their numbers in the clean stack. A depth counts from the plane that divides two layers, which an interface's own atoms can lie on either side of. Interface 1 is amorphous InGaZn₄O₇ under amorphous Al₂O₃. Interface 2 is amorphous InGaZn₄O₇ over amorphous Al₂O₃. Added atoms follow the last. A change is an atom's binding energy with the defect, less its own in the clean stack. Places in Å count from the defect's centre, with z across the layers.", "mean_lines_of_the_clean_stack": [{"line": "In 3d", "layer": "amorphous InGaZn₄O₇", "inner_atoms": 8, "of_which_a_hole_counts_in_the_mean": 3, "shift_eV": "the zero", "In 3d binding energy from the valence edge of amorphous InGaZn₄O₇, less that of gaseous InCl₃ from the vacuum, eV": {"HSE06": -10.81, "r²SCAN": -10.08, "PBEsol": -9.91}, "standard_deviation_of_their_initial_state_shifts_in_PBEsol_eV": 0.33, "slope_of_the_layer's_initial_state_shifts_along_z_in_PBEsol_eV_per_nm": -0.35, "part of the line that is screening by the other layers, in the continuum model, eV": 0.03}, {"line": "O 1s", "layer": "amorphous InGaZn₄O₇", "inner_atoms": 42, "of_which_a_hole_counts_in_the_mean": 3, "shift_eV": "the zero", "O 1s binding energy from the valence edge of amorphous InGaZn₄O₇, eV": {"HSE06": 527.95, "r²SCAN": 528.76, "PBEsol": 529.07}, "standard_deviation_of_their_initial_state_shifts_in_PBEsol_eV": 0.35, "slope_of_the_layer's_initial_state_shifts_along_z_in_PBEsol_eV_per_nm": -0.35, "part of the line that is screening by the other layers, in the continuum model, eV": 0.03}, {"line": "Al 2p", "layer": "amorphous Al₂O₃", "inner_atoms": 26, "of_which_a_hole_counts_in_the_mean": 3, "shift_eV": "the zero", "Al 2p binding energy on a scale that puts the mean O 1s line of the amorphous Al₂O₃ at 531 eV, eV": {"HSE06": 74.61, "r²SCAN": 74.56, "PBEsol": 74.47}, "standard_deviation_of_their_initial_state_shifts_in_PBEsol_eV": 0.28, "slope_of_the_layer's_initial_state_shifts_along_z_in_PBEsol_eV_per_nm": 0.39, "part of the line that is screening by the other layers, in the continuum model, eV": -0.05}, {"line": "O 1s", "layer": "amorphous Al₂O₃", "inner_atoms": 34, "of_which_a_hole_counts_in_the_mean": 3, "shift_eV": "the zero", "standard_deviation_of_their_initial_state_shifts_in_PBEsol_eV": 0.35, "slope_of_the_layer's_initial_state_shifts_along_z_in_PBEsol_eV_per_nm": 0.39, "part of the line that is screening by the other layers, in the continuum model, eV": -0.05}], "the_same_atoms_in_the_clean_stack": [{"atom": "O116", "place": "0.2 Å into the amorphous Al₂O₃ from interface 1", "bonds_angstrom": {"Al185": 1.803, "Al180": 1.825, "Al163": 1.839}, "bond_angles_degrees": [114, 115, 128], "iao_charge": -0.91, "O 1s shift, eV": {"HSE06": 1.08, "r²SCAN": 1.04, "PBEsol": 0.99}, "parts_of_PBEsol's_shift_eV": {"initial_state": 1.08, "final_state": -0.09}}, {"atom": "Al157", "place": "1.5 Å into the amorphous Al₂O₃ from interface 1", "bonds_angstrom": {"O137": 1.683, "O247": 1.696, "O94": 1.778, "O265": 1.798}, "iao_charge": 1.29, "Al 2p shift, eV": {"HSE06": -1.04, "r²SCAN": -1.05, "PBEsol": -0.96}, "parts_of_PBEsol's_shift_eV": {"initial_state": -0.92, "final_state": -0.04}}], "with_the_defect": [{"charge": "0", "net_spin_moment_mu_B": 0, "Fermi levels at which our DFT code's HSE06 has it lowest of the charges that stayed at the defect, in eV over the valence edge of amorphous InGaZn₄O₇ where that layer comes nearest, in a gap of 2.47 eV": [0.34, 2.47], "place": "0.9 Å into the amorphous Al₂O₃ from interface 1", "new_bonds_angstrom": {"O94–In274": 2.01, "O116–In274": 2.09, "O245–In274": 2.02, "O257–In274": 2.01}, "broken_bonds_angstrom": {"Ga9–O104": 2.55}, "atoms_with_a_hole": [{"atom": "In274", "which": "added", "place": "0.9 Å into the amorphous Al₂O₃ from interface 1", "bonds_angstrom": {"O94": 2.007, "O257": 2.01, "O245": 2.02, "O116": 2.093}, "iao_charge": 1.27, "In 3d shift, eV": {"HSE06": 0.13, "r²SCAN": 0.17, "PBEsol": 0.25}, "parts_of_PBEsol's_shift_eV": {"initial_state": -0.05, "final_state": 0.3}}, {"atom": "O116", "which": "bonded to the added In", "place": "0.1 Å into the amorphous Al₂O₃ from interface 1", "bonds_angstrom": {"Al185": 1.766, "Al180": 1.791, "In274": 2.093}, "bond_angles_degrees": [110, 122, 122], "iao_charge": -0.9, "O 1s shift, eV": {"r²SCAN": 0.6}, "parts_of_PBEsol's_shift_eV": {"initial_state": 0.95, "final_state": -0.38}, "change_eV": {"HSE06": -0.42, "r²SCAN": -0.44, "PBEsol": -0.42}, "parts_of_PBEsol's_change_eV": {"initial_state": -0.13, "final_state": -0.29}}, {"atom": "Al157", "which": "3.4 Å from the defect's centre", "place": "1.5 Å into the amorphous Al₂O₃ from interface 1", "bonds_angstrom": {"O137": 1.679, "O247": 1.696, "O94": 1.749, "O265": 1.772}, "iao_charge": 1.29, "Al 2p shift, eV": {"HSE06": -1.32, "r²SCAN": -1.33, "PBEsol": -1.22}, "parts_of_PBEsol's_shift_eV": {"initial_state": -1.14, "final_state": -0.08}, "change_eV": {"HSE06": -0.28, "r²SCAN": -0.27, "PBEsol": -0.26}, "parts_of_PBEsol's_change_eV": {"initial_state": -0.22, "final_state": -0.04}}], "near_atoms_angstrom": {"In274": [0.0, 0.0, 0.0], "O94": [-1.84, 0.78, -0.22], "O257": [0.46, -0.62, 1.85], "O245": [0.3, -1.58, -1.23], "O116": [1.61, 1.11, -0.74], "Zn61": [2.02, -1.14, -2.03], "Al161": [-0.89, -0.38, 3.02], "Al180": [3.07, 0.81, 0.26], "Al146": [-0.79, -2.95, -0.97], "Zn48": [-2.91, -0.38, -1.32], "O101": [-0.96, -2.96, 0.99], "O234": [-2.42, -0.76, 2.1], "O96": [-1.58, -0.18, -2.93], "Al185": [1.38, 2.62, -1.63], "Al157": [-2.54, 2.14, 0.62], "O269": [-2.53, -2.23, -0.76], "Al192": [-2.58, -2.23, 1.06]}, "PBEsol's initial-state changes of the near atoms' lines, with no hole, eV": {"O94 1s": 0.05, "O257 1s": 0.19, "O245 1s": -0.01, "O116 1s": -0.13, "Zn61 2p": -0.05, "Al161 2p": -0.03, "Al180 2p": -0.11, "Al146 2p": -0.17, "Zn48 2p": -0.19, "O101 1s": -0.06, "O234 1s": 0.02, "O96 1s": -0.06, "Al185 2p": -0.21, "Al157 2p": -0.22, "O269 1s": -0.18, "Al192 2p": -0.08}}], "agreement_of_the_functionals_on_the_changes": {"margin": 0.1, "all methods": {"on_each_atom's_sign": {"agree": 2, "disagree": 0}, "on_each_pair's_order": {"agree": 1, "disagree": 0}}, "r²SCAN against HSE06": {"on_each_atom's_sign": {"agree": 2, "disagree": 0}, "on_each_pair's_order": {"agree": 1, "disagree": 0}, "mean_difference": -0.005, "mean_absolute_difference_as_percent_of_the_mean_size": 4.3, "mean_absolute_difference_in_changes_between_atoms_as_percent_of_their_mean_size": 21.4}, "PBEsol against HSE06": {"on_each_atom's_sign": {"agree": 2, "disagree": 0}, "on_each_pair's_order": {"agree": 1, "disagree": 0}, "mean_difference": 0.01, "mean_absolute_difference_as_percent_of_the_mean_size": 2.9, "mean_absolute_difference_in_changes_between_atoms_as_percent_of_their_mean_size": 14.3}}, "median minutes for one hole on 32 CPUs, with each functional starting from the last one's orbitals": {"PBEsol": 5.9, "r²SCAN": 5.1, "HSE06": 49.9}, "run_times": ["single points of the ground state in VASP, in PBEsol, then r²SCAN, then HSE06, 2 runs (273 atoms): 4,909 to 5,150 s each on 32 vCPUs (AMD EPYC).", "single points with a core hole in VASP, in PBEsol, then r²SCAN, then HSE06, 17 runs (273 atoms): 3,255 to 10,407 s each on 32 vCPUs (AMD EPYC, Intel Xeon)."]}